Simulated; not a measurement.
{"title": "In in place of Ga, by its depth in GaN(0001)-2×2 with Ga adatoms, strained by +3.0% in its plane", "sort": "surface segregation", "process": "epitaxy on GaN from the vapour, or its doping, pretreatment or contamination", "equation": "In (deep) + Ga (shallow) → In (shallow) + Ga (deep)", "surface": "GaN(0001)-2×2 with Ga adatoms, strained by +3.0% in its plane: the face that ends in Ga, with one adatom over a second-layer atom (the T4 site) and one rest atom in each 2×2 unit. It is clean.", "series": [{"series": "surface segregation, as the strain changes (dopant: In; its sublattice: cation sites; crystal: GaN; face: (0001)-2×2 with metal adatoms; cover: none)", "what_changes": "the strain", "here": "strained by +3.0% in its plane"}, {"series": "surface segregation, as the dopant changes (its sublattice: cation sites; crystal: GaN; face: (0001)-2×2 with metal adatoms; cover: none; strain: strained by +3.0% in its plane)", "what_changes": "the dopant", "here": "In"}, {"series": "surface segregation, as the face changes (dopant: In; its sublattice: cation sites; crystal: GaN; cover: none; strain: strained by +3.0% in its plane)", "what_changes": "the face", "here": "(0001)-2×2 with metal adatoms"}], "method": {"slab": "The slab has 10 atomic layers, and was built, before its strain, at the bulk's r²SCAN+rVV10 lattice constants. Its lowest two layers are held, as is the underside's ending of H on three dangling bonds in four and BF₃ on the fourth. The top's reconstruction and cover were chosen, and weren't tested against others. The dopant was relaxed from the lattice's sites. No other form, such as an interstitial, was searched for. For this record DFT relaxed all but the 45 held atoms of the slab's 144 (Ga₆₂InB₃N₆₀H₉F₉), in a periodic cell of 11.34 by 11.34 Å at 120° (1.11 nm²) that is 27.5 Å high.", "dft": "Plane-wave PAW DFT in our DFT code, with a cutoff of 570 eV (around which the plane waves fade out), a 2×2 mesh of k-points shifted from Γ by 0.5 and 0.5 of a step, Gaussian smearing of 0.02 eV and a dipole correction. Structures were converged on r²SCAN+rVV10's own forces, to 0.03 eV/Å unless a doubt says otherwise, by our optimiser, in which a learned potential only chooses the next point. Each energy is then a single point with a search for lower electronic states, magnetic ones included. The values in HSE06-D3(BJ), rev-vdW-DF2 and RPBE are such single points on r²SCAN+rVV10's structures, and not those methods' own minima or saddles. RPBE has no dispersion term, so can put a state that dispersion binds, as it does a large adsorbed molecule, far too high.", "search": "Each slab was relaxed by DFT from the built lattice, with no search for rebuilt forms, so a lower form may exist."}, "known_errors": ["This sort of step missed our check against measurements. Against 6 measured segregation enthalpies on Si(001) and Ge(001), r²SCAN+rVV10 was off by 0.29 eV on average (53% of their mean size), and too low in 4. On the same structures the error was 0.30 eV (53%) in HSE06-D3(BJ), 0.26 eV (47%) in rev-vdW-DF2, 0.28 eV (51%) in RPBE. Of 9 differences over 0.3 eV between those cases, r²SCAN+rVV10 had the right sign in 8, and was off by 0.39 eV (72%) on average. The references are all one laboratory's, from growth that may not have reached equilibrium, and no compound was checked.", "On our structures, mostly of non-metals, VASP's single points repeated 133 of r²SCAN+rVV10's barriers to 0.008 eV on average (1% of their mean size), and 159 reaction energies to 0.012 eV (1%). A finer k-mesh moved such values by under 0.01 eV on average (under 1%), and by 0.17 eV at most.", "Segregation energies can depend more on the k-mesh than that average, where the dopant gives a carrier. A dopant can also give its carrier to the surface's own states, and its energy then needn't have levelled off by the deep reference's layer.", "Energies are electronic ones, extrapolated to no smearing, with no zero-point, thermal or entropy terms and no spin–orbit coupling. They hold for this slab and coverage, and the slab's size wasn't varied for this case."], "values": [{"quantity": "segregation energy to an adatom's place", "definition": "The neutral slab's energy with the In atom there, less that with it in the fifth atomic layer, so it's negative where the shallower site is favoured. There is one In atom to 111 Å² of the face, so neither state is the dilute bulk's. Where a layer has several such sites, the lowest counts.", "eV": {"r²SCAN+rVV10": -0.92, "HSE06-D3(BJ)": -0.93, "rev-vdW-DF2": -1.01, "RPBE": -1.09}, "agreement": "The slab's 3 methods with dispersion agree on the sign, and span 0.09 eV, or 10% of r²SCAN+rVV10's value. RPBE, without dispersion, has the same sign as r²SCAN+rVV10."}, {"quantity": "segregation energy to the top atomic layer (a site that bears an adatom)", "definition": "As for the value before, at this site.", "eV": {"r²SCAN+rVV10": -0.7, "HSE06-D3(BJ)": -0.68, "rev-vdW-DF2": -0.7, "RPBE": -0.71}, "agreement": "The slab's 3 methods with dispersion agree on the sign, and span 0.02 eV, or 3% of r²SCAN+rVV10's value. RPBE, without dispersion, has the same sign as r²SCAN+rVV10."}, {"quantity": "segregation energy to the top atomic layer (a threefold site)", "definition": "As for the value before, at this site.", "eV": {"r²SCAN+rVV10": -0.42, "HSE06-D3(BJ)": -0.36, "rev-vdW-DF2": -0.41, "RPBE": -0.4}, "agreement": "The slab's 3 methods with dispersion agree on the sign, and span 0.06 eV, or 14% of r²SCAN+rVV10's value. RPBE, without dispersion, has the same sign as r²SCAN+rVV10."}, {"quantity": "segregation energy to the third atomic layer", "definition": "As for the value before, at this site.", "eV": {"r²SCAN+rVV10": 0.03, "HSE06-D3(BJ)": 0.05, "rev-vdW-DF2": 0.0, "RPBE": -0.01}, "agreement": "The slab's 3 methods with dispersion span 0.05 eV."}], "states": {"about": "All of these are r²SCAN+rVV10's, unless a key names another method. An atom's number is its place in the cell, and a bonded neighbour is any atom within about 1.3 times the sum of the covalent radii, which at a saddle can be a mere contact. A slab's gap and edges are those of the whole thin slab at its k-points, surface states and underside included, so they aren't the material's own. Those points omit Γ, so they can overstate even the slab's gap, and serve only to compare states. The dipole is the whole cell's, and is positive where its positive end is on top.", "each": [{"state": "In in an adatom's place", "formula": "Ga₆₂InB₃N₆₀H₉F₉", "forms_relaxed_by_dft": 1, "bonded_neighbours_Å": {"In143": "Ga1 2.65, Ga4 2.65, Ga6 2.65"}, "bader_charges_e": {"In143": 0.14}, "gap_eV": {"r²SCAN+rVV10": 0.83, "HSE06-D3(BJ)": 1.29}, "band_edges_from_the_vacuum_eV": {"r²SCAN+rVV10": {"highest_filled": -4.79, "lowest_empty": -3.97}, "HSE06-D3(BJ)": {"highest_filled": -4.88, "lowest_empty": -3.59}}, "dipole_e_Å": 0.96, "positions_Å": "Ga1 3.79 0.01 19.00; Ga4 6.60 1.64 19.00; Ga6 3.79 3.26 18.99; In143 4.72 1.64 20.86"}, {"state": "In in the top atomic layer (a site that bears an adatom)", "formula": "Ga₆₂InB₃N₆₀H₉F₉", "forms_relaxed_by_dft": 1, "bonded_neighbours_Å": {"In6": "N20 2.24, N17 2.24, N16 2.35, Ga143 2.64"}, "bader_charges_e": {"In6": 0.89}, "gap_eV": {"r²SCAN+rVV10": 0.92, "HSE06-D3(BJ)": 1.41}, "band_edges_from_the_vacuum_eV": {"r²SCAN+rVV10": {"highest_filled": -4.92, "lowest_empty": -4.0}, "HSE06-D3(BJ)": {"highest_filled": -5.01, "lowest_empty": -3.61}}, "dipole_e_Å": 0.95, "positions_Å": "In6 3.77 3.28 19.33; N16 4.79 1.52 18.16; N17 1.80 3.29 18.27; N20 4.75 5.00 18.27; Ga143 4.90 1.32 20.69"}, {"state": "In in the top atomic layer (a threefold site)", "formula": "Ga₆₂InB₃N₆₀H₉F₉", "forms_relaxed_by_dft": 1, "bonded_neighbours_Å": {"In3": "N17 2.15, N13 2.15, N15 2.15"}, "bader_charges_e": {"In3": 1.43}, "gap_eV": {"r²SCAN+rVV10": 0.9, "HSE06-D3(BJ)": 1.32}, "band_edges_from_the_vacuum_eV": {"r²SCAN+rVV10": {"highest_filled": -4.94, "lowest_empty": -4.05}, "HSE06-D3(BJ)": {"highest_filled": -5.02, "lowest_empty": -3.7}}, "dipole_e_Å": 0.98, "positions_Å": "In3 0.94 1.64 18.94; N13 1.97 -0.13 18.27; N15 -1.10 1.64 18.27; N17 1.97 3.41 18.27"}, {"state": "In in the third atomic layer", "formula": "Ga₆₂InB₃N₆₀H₉F₉", "forms_relaxed_by_dft": 2, "bonded_neighbours_Å": {"In29": "N42 2.14, N43 2.14, N17 2.17, N39 2.17"}, "bader_charges_e": {"In29": 1.55}, "gap_eV": {"r²SCAN+rVV10": 0.91, "HSE06-D3(BJ)": 1.4}, "band_edges_from_the_vacuum_eV": {"r²SCAN+rVV10": {"highest_filled": -4.93, "lowest_empty": -4.02}, "HSE06-D3(BJ)": {"highest_filled": -5.03, "lowest_empty": -3.63}}, "dipole_e_Å": 0.95, "positions_Å": "N17 1.89 3.27 18.52; In29 1.91 3.31 16.35; N39 0.88 1.52 15.70; N42 3.92 3.28 15.64; N43 0.88 5.04 15.63"}, {"state": "In in the fifth atomic layer", "formula": "Ga₆₂InB₃N₆₀H₉F₉", "forms_relaxed_by_dft": 2, "bonded_neighbours_Å": {"In51": "N61 2.14, N65 2.15, N63 2.15, N39 2.16"}, "bader_charges_e": {"In51": 1.57}, "gap_eV": {"r²SCAN+rVV10": 0.9, "HSE06-D3(BJ)": 1.4}, "band_edges_from_the_vacuum_eV": {"r²SCAN+rVV10": {"highest_filled": -4.95, "lowest_empty": -4.05}, "HSE06-D3(BJ)": {"highest_filled": -5.05, "lowest_empty": -3.65}}, "dipole_e_Å": 0.91, "positions_Å": "N39 0.94 1.64 15.94; In51 0.95 1.63 13.78; N61 1.96 -0.12 13.08; N63 -1.09 1.63 13.09; N65 1.96 3.39 13.09"}]}, "run_times": ["r²SCAN+rVV10 relaxation in our DFT code, with the learned potential PET-MAD choosing the steps, 7 runs (144 atoms): 204 to 635 s each on 16 vCPUs (AMD EPYC, Intel Xeon).", "r²SCAN+rVV10 single point in our DFT code, with a search for lower electronic states, 7 runs (144 atoms): 425 to 1,086 s each on 16 vCPUs (AMD EPYC, Intel Xeon, Intel Xeon 6975P-C).", "rev-vdW-DF2 single point in our DFT code, with a search for lower electronic states, 5 runs (144 atoms): 265 to 1,421 s each on 16 vCPUs (AMD EPYC, Intel Xeon).", "RPBE single point in our DFT code, with a search for lower electronic states, 5 runs (144 atoms): 229 to 329 s each on 16 vCPUs (AMD EPYC, AMD EPYC 9755, Intel Xeon).", "HSE06-D3(BJ) single point in our DFT code, with a search for lower electronic states, 5 runs (144 atoms): 1,365 to 3,295 s each on 16 vCPUs (AMD EPYC, Intel Xeon)."]}